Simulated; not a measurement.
{"formula": "C15H12N4O4", "space_group": "P-1", "property": "electric field gradients and quadrupole couplings", "method": {"name": "r²SCAN+rVV10", "program": "dft", "known_error": "In our tests on 74 crystals, 83 quadrupole couplings of various elements lay typically 10% from the measured ones, and within 25% four times in five, though small ones can be far off."}, "notes": ["The gradients are for atoms at rest. Vzz is the tensor's principal value of largest size. A coupling is the size of eQVzz/h, for the isotope's tabulated quadrupole moment Q (Stone, IAEA, INDC(NDS)-0833, 2021). A site's number counts its element's sites in the structure's order.", "Our tests had no ²H, and no ¹⁴N in a molecule. Where water or a CH₃, NH₃ or NH₄ group turns, a measured coupling is an average, and can be far smaller.", "The remaining notes are on the crystal's structure and ground state.", "In a crystal of molecules, the gap in r²SCAN+rVV10 was typically 35 to 45% narrower than by G₀W₀ in our tests."], "caution": "Some of these results are doubtful; see the notes after them.", "values": {"sites": {"C1": {"Vzz_1e21_V_per_m2": -3.58, "asymmetry": 0.94}, "C2": {"Vzz_1e21_V_per_m2": 3.65, "asymmetry": 0.24}, "C3": {"Vzz_1e21_V_per_m2": 3.25, "asymmetry": 0.18}, "C4": {"Vzz_1e21_V_per_m2": 2.96, "asymmetry": 0.09}, "C5": {"Vzz_1e21_V_per_m2": 3.05, "asymmetry": 0.2}, "C6": {"Vzz_1e21_V_per_m2": 3.08, "asymmetry": 0.47}, "C7": {"Vzz_1e21_V_per_m2": 3.11, "asymmetry": 0.65}, "C8": {"Vzz_1e21_V_per_m2": -3.06, "asymmetry": 0.9}, "C9": {"Vzz_1e21_V_per_m2": 3.27, "asymmetry": 0.1}, "C10": {"Vzz_1e21_V_per_m2": 3.08, "asymmetry": 0.12}, "C11": {"Vzz_1e21_V_per_m2": -3.36, "asymmetry": 0.77}, "C12": {"Vzz_1e21_V_per_m2": 2.31, "asymmetry": 0.77}, "C13": {"Vzz_1e21_V_per_m2": 2.88, "asymmetry": 0.6}, "C14": {"Vzz_1e21_V_per_m2": 3.28, "asymmetry": 0.79}, "C15": {"Vzz_1e21_V_per_m2": 1.22, "asymmetry": 0.51}, "H1": {"Vzz_1e21_V_per_m2": 2.8, "asymmetry": 0.09, "isotope": "2H", "quadrupole_coupling_size_MHz": 0.194, "highest_NQR_line_MHz": 0.15}, "H2": {"Vzz_1e21_V_per_m2": 2.63, "asymmetry": 0.06, "isotope": "2H", "quadrupole_coupling_size_MHz": 0.182, "highest_NQR_line_MHz": 0.139}, "H3": {"Vzz_1e21_V_per_m2": 2.77, "asymmetry": 0.06, "isotope": "2H", "quadrupole_coupling_size_MHz": 0.191, "highest_NQR_line_MHz": 0.146}, "H4": {"Vzz_1e21_V_per_m2": 2.78, "asymmetry": 0.09, "isotope": "2H", "quadrupole_coupling_size_MHz": 0.192, "highest_NQR_line_MHz": 0.149}, "H5": {"Vzz_1e21_V_per_m2": 3.14, "asymmetry": 0.15, "isotope": "2H", "quadrupole_coupling_size_MHz": 0.217, "highest_NQR_line_MHz": 0.171}, "H6": {"Vzz_1e21_V_per_m2": 2.93, "asymmetry": 0.06, "isotope": "2H", "quadrupole_coupling_size_MHz": 0.202, "highest_NQR_line_MHz": 0.155}, "H7": {"Vzz_1e21_V_per_m2": 1.08, "asymmetry": 0.31, "isotope": "2H", "quadrupole_coupling_size_MHz": 0.075, "highest_NQR_line_MHz": 0.062}, "H8": {"Vzz_1e21_V_per_m2": 2.81, "asymmetry": 0.08, "isotope": "2H", "quadrupole_coupling_size_MHz": 0.194, "highest_NQR_line_MHz": 0.15}, "H9": {"Vzz_1e21_V_per_m2": 2.71, "asymmetry": 0.09, "isotope": "2H", "quadrupole_coupling_size_MHz": 0.187, "highest_NQR_line_MHz": 0.145}, "H10": {"Vzz_1e21_V_per_m2": 2.1, "asymmetry": 0.22, "isotope": "2H", "quadrupole_coupling_size_MHz": 0.145, "highest_NQR_line_MHz": 0.117}, "H11": {"Vzz_1e21_V_per_m2": 2.82, "asymmetry": 0.06, "isotope": "2H", "quadrupole_coupling_size_MHz": 0.195, "highest_NQR_line_MHz": 0.149}, "H12": {"Vzz_1e21_V_per_m2": 3.03, "asymmetry": 0.06, "isotope": "2H", "quadrupole_coupling_size_MHz": 0.209, "highest_NQR_line_MHz": 0.16}, "O1": {"Vzz_1e21_V_per_m2": -13.8, "asymmetry": 0.33, "isotope": "17O", "quadrupole_coupling_size_MHz": 8.54, "highest_NQR_line_MHz": 2.51}, "O2": {"Vzz_1e21_V_per_m2": -14.7, "asymmetry": 0.31, "isotope": "17O", "quadrupole_coupling_size_MHz": 9.09, "highest_NQR_line_MHz": 2.68}, "O3": {"Vzz_1e21_V_per_m2": -11.3, "asymmetry": 0.82, "isotope": "17O", "quadrupole_coupling_size_MHz": 6.98, "highest_NQR_line_MHz": 1.9}, "O4": {"Vzz_1e21_V_per_m2": -13.6, "asymmetry": 0.46, "isotope": "17O", "quadrupole_coupling_size_MHz": 8.43, "highest_NQR_line_MHz": 2.44}, "N1": {"Vzz_1e21_V_per_m2": -3.46, "asymmetry": 0.32, "Vzz_axis": "towards a neighbouring H", "isotope": "14N", "quadrupole_coupling_size_MHz": 1.71, "highest_NQR_line_MHz": 1.42}, "N2": {"Vzz_1e21_V_per_m2": -6.26, "asymmetry": 0.35, "Vzz_axis": "at 90° to the line to its nearest atom, an H", "isotope": "14N", "quadrupole_coupling_size_MHz": 3.09, "highest_NQR_line_MHz": 2.59}, "N3": {"Vzz_1e21_V_per_m2": -9.03, "asymmetry": 0.32, "Vzz_axis": "at 59° to its shortest bond (to C)", "isotope": "14N", "quadrupole_coupling_size_MHz": 4.46, "highest_NQR_line_MHz": 3.7}, "N4": {"Vzz_1e21_V_per_m2": -5.14, "asymmetry": 0.75, "Vzz_axis": "at 90° to the line to its nearest atom, an H", "isotope": "14N", "quadrupole_coupling_size_MHz": 2.54, "highest_NQR_line_MHz": 2.38}}}, "structure": {"cell": {"a": 7.778, "b": 8.24, "c": 10.601, "alpha": 102.2, "beta": 92.69, "gamma": 105.77}, "sites": [["C", "2i", -0.0028, 0.0826, 0.1976], ["C", "2i", 0.0358, 0.383, 0.2962], ["C", "2i", 0.0974, 0.7039, 0.3803], ["C", "2i", 0.0979, 0.2365, 0.279], ["C", "2i", 0.1293, 0.6338, 0.7721], ["C", "2i", 0.1387, 0.5497, 0.3835], ["C", "2i", 0.1943, 0.8559, 0.4675], ["C", "2i", 0.2256, 0.7915, 0.8508], ["C", "2i", 0.2428, 0.3426, 0.0139], ["C", "2i", 0.2797, 0.5585, 0.4738], ["C", "2i", 0.341, 0.5124, 0.1083], ["C", "2i", 0.3632, 0.8146, 0.1821], ["C", "2i", 0.3704, 0.7172, 0.5551], ["C", "2i", 0.4242, 0.3102, 0.722], ["C", "2i", 0.4858, 0.5267, 0.1903], ["H", "2i", -0.0086, 0.708, 0.3124], ["H", "2i", 0.0406, 0.9663, 0.1776], ["H", "2i", 0.1642, 0.9777, 0.4693], ["H", "2i", 0.1837, 0.5247, 0.7614], ["H", "2i", 0.1577, 0.6322, 0.0542], ["H", "2i", 0.2256, 0.2398, 0.3259], ["H", "2i", 0.2338, 0.0552, 0.9271], ["H", "2i", 0.3143, 0.4441, 0.4869], ["H", "2i", 0.356, 0.8136, 0.9034], ["H", "2i", 0.4335, 0.0556, 0.6688], ["H", "2i", 0.4793, 0.7282, 0.6274], ["H", "2i", 0.469, 0.586, 0.8106], ["O", "2i", 0.0971, 0.3327, 0.9544], ["O", "2i", 0.2944, 0.2837, 0.6408], ["O", "2i", 0.3237, 0.2275, 0.0062], ["O", "2i", 0.3145, 0.9419, 0.1744], ["N", "2i", 0.1608, 0.9281, 0.8642], ["N", "2i", 0.2775, 0.6504, 0.107], ["N", "2i", 0.3286, 0.8634, 0.5537], ["N", "2i", 0.4937, 0.1759, 0.7337]], "relaxed_in": "r²SCAN+rVV10", "starting_structure": "a measured one from the Crystallography Open Database"}, "ground_state": {"method": "r²SCAN+rVV10", "program": "dft", "energy_above_hull_meV_per_atom": 197, "magnetic_order": "none"}, "notes_on_the_results": {"notes": ["By Löwdin's projections, N2's p orbital along the axis of Vzz holds 1.55 electrons, and the two across it 1.25 each on average; N3's p orbital along the axis of Vzz holds 1.57 electrons, and the two across it 1.16 each on average; N4's p orbital along the axis of Vzz holds 1.54 electrons, and the two across it 1.26 each on average. These counts move charge from anions to cations, so they compare only between sites with like neighbours, and to about 0.03 electron. In our tests such counts followed large changes of a gradient, but not always those of about 10%.", "Where the asymmetry is near 1, Vzz's sign and axis say little.", "The remaining notes are on the crystal's structure and ground state.", "Its volume ends 5% smaller than in the measured structure from which it began. The calculation leaves out thermal and zero-point expansion."]}, "run_times": {"this_property": ["r²SCAN+rVV10 single point with electric field gradients (70 atoms, 75 k-points): 30 s on 16 vCPUs (AMD EPYC).", "r²SCAN+rVV10 single point (70 atoms, 75 k-points): 62 s on 16 vCPUs (AMD EPYC).", "Together these used 25 vCPU-minutes."]}}